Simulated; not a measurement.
{"formula": "HfSn(PO4)2", "space_group": "C2/m", "property": "effective masses", "method": {"name": "r²SCAN without spin–orbit coupling or phonons, as the bare bands' conductivity masses, averaged over each edge's carriers at 300 K", "program": "The DFT code and BoltzTraP2 26.3.1", "known_error": "In our tests against HSE06 with spin–orbit coupling, r²SCAN's mean masses were 8% off for the electrons of 12 semiconductors and 13% off for the holes of nine, which were mostly too light."}, "notes": ["A carrier's mass is the harmonic mean over directions.", "The distance to the next band is the least at one k-point, among the states within 0.1 eV of the edge.", "Spin–orbit coupling on its heavy atoms can change the masses markedly.", "Coordinates of k are in the reciprocal axes of the conventional cell.", "The remaining notes are on the crystal's structure and ground state.", "The gap in r²SCAN is typically 20 to 30% too narrow, by our tests."], "structure": {"cell": {"a": 8.341, "b": 5.349, "c": 7.483, "beta": 89.74}, "sites": [["Hf", "2a", 0, 0, 0], ["Sn", "2c", 0, 0, 0.5], ["P", "4i", 0.3559, 0, 0.7721], ["O", "4i", 0.2329, 0, 0.9249], ["O", "4i", 0.2845, 0, 0.5877], ["O", "8j", 0.0371, 0.2639, 0.2017]], "relaxed_in": "r²SCAN", "starting_structure": "a calculated one from the Alexandria database"}, "values": {"electron_mass_mₑ": 2.8, "electron_masses_by_direction_mₑ": {"along b": 1.2, "at 11° from the normal to the bc plane": 6.3, "at 11° from c": 9.4}, "electron_density_of_states_mass_mₑ": 7.4, "effective_density_of_conduction_states_at_300_K_per_cm3": 5.1e+20, "conduction_bottom_at": "zone-boundary point k = (0.5, 0.5, 0)", "distance_to_the_next_conduction_band_eV": 0.54, "hole_mass_mₑ": 1.8, "hole_masses_by_direction_mₑ": {"at 15° from c": 0.99, "along b": 2.6, "at 15° from the normal to the bc plane": 3.5}, "hole_density_of_states_mass_mₑ": 2.9, "effective_density_of_valence_states_at_300_K_per_cm3": 1.2e+20, "valence_top_at": "zone-boundary point k = (0.5, 0.5, 0.5)", "distance_to_the_next_valence_band_eV": 0.78}, "ground_state": {"method": "r²SCAN", "program": "dft", "energy_above_hull_meV_per_atom": 55, "magnetic_order": "none"}, "run_times": {"this_property": ["r²SCAN single point with band energies, 5 runs (12 atoms, 63 k-points): from 7 s (bands at 101 k-points) to 15 s (bands at 320 k-points) on 16 vCPUs (AMD EPYC), summing to 56 s.", "BoltzTraP2, band interpolation and Boltzmann transport (12 atoms, 3 bands, 609 irreducible k-points): 12 s on 4 vCPUs (AMD EPYC).", "Together these used 16 vCPU-minutes."]}}